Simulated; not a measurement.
{"formula": "LaAu3Al2", "space_group": "Cmcm", "property": "plasma frequency and Fermi velocity", "method": {"name": "r²SCAN", "program": "The DFT code and BoltzTraP2 26.3.1", "known_error": "In our tests on 28 metals, its plasma frequencies missed the measured ones by 13% in the median and were mostly too high, most of all in the magnets Fe and FeSn, at 1.7 and 2.6 times the measured."}, "notes": ["BoltzTraP2 interpolated the bands from 368 irreducible k-points. The sums over the Fermi surface are at 300 K, without spin–orbit coupling. The plasma frequency is Drude's, unscreened. All electrons are taken to have one mean free path λ, which isn't calculated. Correlations that make electrons heavier are left out."], "caution": "The crystal's structure or ground state is in some doubt; see the notes after the results.", "structure": {"cell": {"a": 10.43, "b": 8.604, "c": 5.475}, "sites": [["La", "4c", 0, 0.1905, 0.25], ["Au", "4c", 0, 0.5642, 0.25], ["Au", "8g", 0.1839, 0.7945, 0.25], ["Al", "8e", 0.2927, 0, 0]], "relaxed_in": "r²SCAN", "starting_structure": "a calculated one from the Open Quantum Materials Database"}, "values": {"plasma_frequency_eV": 3.36, "rms_fermi_velocity_1e5_m_per_s": 4.51, "resistivity_times_mean_free_path_1e-16_ohm_m2": 21.8, "lowest_plasma_frequency_eV": 2.97, "highest_plasma_frequency_eV": 3.58, "resistivity_times_mean_free_path_along_best_axis_1e-16_ohm_m2": 18.8, "resistivity_times_mean_free_path_along_worst_axis_1e-16_ohm_m2": 27.2}, "ground_state": {"method": "r²SCAN", "program": "dft", "energy_above_hull_meV_per_atom": 16, "magnetic_order": "none"}, "notes_on_the_results": {"notes": ["The plasma frequency is 3.58 eV along a, 3.48 along b and 2.97 along c, with a root mean square of 3.36. On their own k-mesh, these sums have 0.43 states per eV and atom at the Fermi level.", "The resistivity times λ is 18.8 × 10⁻¹⁶ Ω m² along a, 21.0 along b and 27.2 along c, with a harmonic mean of 21.8.", "The remaining notes are on the crystal's structure and ground state.", "The crystal lies 16 meV per atom above another structure of this formula, one built by analogy with a form of SrAu₃Al₂, in space group Pnma."]}, "run_times": {"this_property": ["r²SCAN single point with band energies, 5 runs (12 atoms, 192 k-points): from 12 s (bands at 58 k-points) to 28 s (bands at 320 k-points) on 16 vCPUs (AMD EPYC), summing to 1.8 min.", "BoltzTraP2, band interpolation and Boltzmann transport, 3 runs (12 atoms): from 2 s (6 bands, 58 irreducible k-points) to 4 s (6 bands, 368 irreducible k-points) on 4 vCPUs (AMD EPYC), summing to 9 s.", "Together these used 30 vCPU-minutes."]}}